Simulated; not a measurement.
{"formula": "Ca3Zn2Ga", "space_group": "P4/mmm", "property": "Bader charges", "method": {"name": "r²SCAN, with Bader's analysis of the density", "program": "our DFT code", "known_error": "In our tests on over 100 crystals, our DFT code's and VASP's mean charges of an element differed by 0.01 e in the median, and by about 0.3 e at most, in perchlorates, where our DFT code's match a calculation with all the electrons."}, "notes": ["A Bader charge is not an oxidation state: in a salt it's usually smaller, and in an alloy it also counts how the atoms share the space.", "Our own script averages the atoms' charges, and gives any maximum of the density on a bond between two like atoms of a non-metal or metalloid to those atoms.", "Electrons between the atoms, as in an electride, count as an atom's unless the density has a maximum there."], "caution": "The crystal's structure or ground state is in some doubt; see the notes after the results.", "values": {"mean_charges_e": {"Ca": 1.29, "Zn": -1.25, "Ga": -1.39}, "mean_basin_volumes_Å3": {"Ca": 15.2, "Zn": 32.9, "Ga": 34.6}}, "structure": {"cell": {"a": 3.655, "c": 10.944}, "sites": [["Ca", "1a", 0, 0, 0], ["Ca", "2g", 0, 0, 0.3335], ["Zn", "2h", 0.5, 0.5, 0.1689], ["Ga", "1d", 0.5, 0.5, 0.5]], "relaxed_in": "r²SCAN", "starting_structure": "a calculated one from the Alexandria database"}, "ground_state": {"method": "r²SCAN", "program": "our DFT code", "energy_above_hull_meV_per_atom": 45, "magnetic_order": "none"}, "notes_on_the_results": {"notes": ["The remaining notes are on the crystal's structure and ground state.", "Another structure of this formula, one from Alexandria in space group P-3m1, lies 11 meV per atom below the crystal."]}, "run_times": {"this_property": ["Our DFT code, r²SCAN single point with Bader charges (6 atoms, 588 k-points): 14 s on 4 vCPUs (AMD EPYC)."]}}